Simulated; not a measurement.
{"formula": "C8H18N3S3V", "space_group": "P2_1", "property": "refractive index and optical absorption", "method": {"name": "r²SCAN+rVV10 by independent particles, moved to HSE06's gap, without excitons, local fields, phonons or spin–orbit coupling", "program": "dft", "known_error": "In our tests on three crystals of molecules or rare-gas atoms the refractive index was 6 to 9% too high, partly because their relaxed cells are denser than the measured ones."}, "notes": ["The onsets rest on HSE06's gap, which is too narrow in such crystals, and leave out excitons, which lower a real edge and so take back much of that error, or reverse it. In our two tests, that gap lay 0.3 and 0.4 eV above the measured edge of absorption.", "Coordinates of k are in the reciprocal axes of the conventional cell.", "The remaining notes are on the crystal's structure and ground state.", "In a crystal of molecules, the gap in r²SCAN+rVV10 was typically 35 to 45% narrower than by G₀W₀ in our tests."], "structure": {"cell": {"a": 7.282, "b": 11.413, "c": 7.49, "beta": 90.72}, "sites": [["N", "2a", 0.0656, 0, 0.2085], ["N", "2a", 0.277, 0.4874, 0.1967], ["N", "2a", 0.3617, 0.4842, 0.3514], ["H", "2a", -0.0233, 0.7475, 0.7572], ["H", "2a", 0.0974, 0.086, 0.4571], ["H", "2a", 0.0426, 0.2187, 0.6835], ["H", "2a", 0.1198, 0.5225, 0.5832], ["H", "2a", 0.1873, 0.8824, 0.3928], ["H", "2a", 0.1763, 0.8336, 0.1666], ["H", "2a", 0.1386, 0.3398, 0.57], ["H", "2a", 0.159, 0.7318, 0.6088], ["H", "2a", 0.216, 0.1458, 0.1243], ["H", "2a", 0.3454, 0.0429, 0.2522], ["H", "2a", 0.3633, 0.9118, -0.0072], ["H", "2a", 0.4109, 0.0554, 0.9207], ["H", "2a", 0.3777, 0.3022, 0.3476], ["H", "2a", 0.3638, 0.666, 0.359], ["H", "2a", 0.4139, 0.1021, 0.6215], ["H", "2a", 0.4048, 0.8734, 0.6556], ["H", "2a", 0.4649, 0.3703, 0.5458], ["H", "2a", 0.432, 0.5963, 0.5626], ["V", "2a", 0.1394, 0.4931, 0.0167], ["C", "2a", 0.0097, 0.5721, 0.6454], ["C", "2a", 0.101, 0.8789, 0.2712], ["C", "2a", 0.074, 0.3121, 0.6939], ["C", "2a", 0.0839, 0.6873, 0.7142], ["C", "2a", 0.2399, 0.0526, 0.1472], ["C", "2a", 0.3044, 0.9991, 0.9751], ["C", "2a", 0.4566, 0.376, 0.4001], ["C", "2a", 0.4417, 0.5936, 0.417], ["S", "2a", 0.1143, -0.0093, 0.8145], ["S", "2a", 0.2377, 0.3279, 0.8791], ["S", "2a", 0.2419, 0.6648, 0.9027]], "relaxed_in": "r²SCAN+rVV10", "starting_structure": "a measured one from the Crystallography Open Database"}, "values": {"refractive_index_at_long_wavelengths": 1.91, "electronic_permittivity": 3.65, "refractive_index_at_589_nm": 1.99, "refractive_index_at_589_nm_by_polarisation": {"along b": 1.91, "at 31° from a": 1.93, "at 32° from c": 2.11}, "birefringence_at_long_wavelengths": 0.184, "birefringence_at_589_nm": 0.205, "abbe_number": 15, "onset_of_direct_absorption_at_1_per_μm_eV": 3.45, "onset_above_band_gap_eV": 0.28, "onset_of_direct_absorption_at_10_per_μm_eV": 3.73, "direct_absorption_at_589_nm_per_μm": 0, "efficiency_of_an_ideal_solar_cell_0.5_μm_thick_by_direct_absorption_percent": 1.7}, "ground_state": {"method": "r²SCAN+rVV10", "program": "dft", "energy_above_hull_meV_per_atom": 168, "magnetic_order": "none"}, "notes_on_the_results": {"notes": ["Every transition is moved up by 1.09 eV, which makes the least direct gap 3.18 eV, as in HSE06. That is also its band gap, to within 0.02 eV.", "The transition across r²SCAN+rVV10's least direct gap, at the zone-boundary point k = (0.5, 0, 0), is forbidden or nearly so: its Kane energy 2|p|²/m is under 0.01 eV. The first transition at that point whose mean Kane energy is 1 eV or more lies 1.33 eV higher.", "Some polarisation reaches 1 per μm at 3.43 eV, and at 3.52 eV all of them do, a spread of 0.09 eV. The first polarisation lies at 33° from a and the last along b, 90° apart.", "Up to 10 eV, the mean ε₂, smoothed by 0.1 eV, has 6 peaks, of which the lowest in energy and the most prominent are 2.5 at 4.0 eV, 5.1 at 4.7 eV, 2.9 at 5.5 eV and 2.7 at 6.3 eV.", "Sunlight (AM1.5G) offers 1.1 mA/cm² above the band gap of 3.17 eV, of which a film 500 nm thick on a mirror, with no reflection at its front, absorbs 0.6. With only the radiative loss of a perfect absorber with that gap, a film's efficiency would be 1.7%.", "The remaining notes are on the crystal's structure and ground state.", "Its volume ends 6% smaller than in the measured structure from which it began. The calculation leaves out thermal and zero-point expansion."]}, "run_times": {"this_property": ["HSE06 single point with band energies (66 atoms, 18 k-points, bands at 6 k-points): 61 s on 32 vCPUs (Intel Xeon).", "r²SCAN+rVV10 single point with independent-particle optics (66 atoms, 36 k-points, 18-point k-mesh for the optics, 260 bands, k·p interpolation between the k-points): 1.9 min on 16 vCPUs (Intel Xeon).", "r²SCAN+rVV10 single point with independent-particle optics (66 atoms, 36 k-points, 1 k-point for the optics, 95 empty bands): 76 s on 16 vCPUs (Intel Xeon).", "Together these used 83 vCPU-minutes."]}}